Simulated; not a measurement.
{"series": "Defects between the atoms in ordered InGaZnO4, at a charge of +3, as scatterers of heat", "what_changes": "the guest", "about": "These values are gathered from the members' own records, and the series may have further members that aren't given here. A pair of members is compared in the methods that have both. The methods disagree on it if two put it in opposite orders, each by more than any stated margin, and it's otherwise too close to tell if one is within that margin. Signs are counted likewise. A percentage is null where the mean size is within the margin. Agreement between methods doesn't show that they're right.", "quantities": [{"quantity": "the thermal resistivity that 1e20 defects per cm³ add at 300 K, in m K/kW", "methods_and_checks": ["Each value is from VASP's force constants in that method, our T-matrix for one defect, and phono3py's Boltzmann equation, with our own sum over the three lowest branches. HSE06 and PBEsol take part of their force constants from r²SCAN, so the three aren't independent. Scattering by free carriers is left out, and for dopants that give them the measured added resistivity is typically four times r²SCAN's. For other impurities r²SCAN's is typically off by a factor of 1.6, either way. Both missed our pass mark of 1.5. Defects nearly always lower the conductivity, so the tally of signs says little here."], "members": [{"member": "B", "r²SCAN": 26.9, "HSE06": 26.8, "PBEsol": 31.8}, {"member": "Al", "r²SCAN": 24.2, "HSE06": 24.1, "PBEsol": 25.7}, {"member": "Fe", "r²SCAN": 22.0, "HSE06": 21.6, "PBEsol": 22.3}, {"member": "As", "note": "It's rough in r²SCAN and PBEsol, for a reason that its own record gives.", "r²SCAN": 38.4, "PBEsol": 38.8}], "agreement": {"all methods": {"on_each_member's_sign": {"agree": 4, "disagree": 0}, "on_each_pair's_order": {"agree": 6, "disagree": 0}}, "PBEsol against r²SCAN": {"on_each_member's_sign": {"agree": 4, "disagree": 0}, "on_each_pair's_order": {"agree": 6, "disagree": 0}, "mean_difference": 1.78, "mean_absolute_difference_as_percent_of_the_mean_size": 6.4, "mean_absolute_difference_in_changes_between_members_as_percent_of_their_mean_size": 28.7}, "HSE06 against r²SCAN": {"on_each_member's_sign": {"agree": 3, "disagree": 0}, "on_each_pair's_order": {"agree": 3, "disagree": 0}, "mean_difference": -0.2, "mean_absolute_difference_as_percent_of_the_mean_size": 0.8, "mean_absolute_difference_in_changes_between_members_as_percent_of_their_mean_size": 6.1}}}, {"quantity": "the fall in the conductivity, as a mean over directions, at 300 K with 1e20 defects per cm³, in per cent", "methods_and_checks": ["Each value is from VASP's force constants in that method, our T-matrix for one defect, and phono3py's Boltzmann equation, with our own sum over the three lowest branches. HSE06 and PBEsol take part of their force constants from r²SCAN, so the three aren't independent. Scattering by free carriers is left out, and for dopants that give them the measured added resistivity is typically four times r²SCAN's. For other impurities r²SCAN's is typically off by a factor of 1.6, either way. Both missed our pass mark of 1.5. Defects nearly always lower the conductivity, so the tally of signs says little here."], "members": [{"member": "B", "r²SCAN": 39.8, "HSE06": 40.6, "PBEsol": 42.6}, {"member": "Al", "r²SCAN": 37.3, "HSE06": 38.0, "PBEsol": 37.4}, {"member": "Fe", "r²SCAN": 35.2, "HSE06": 35.5, "PBEsol": 34.2}, {"member": "As", "note": "It's rough in r²SCAN and PBEsol, for a reason that its own record gives.", "r²SCAN": 48.6, "PBEsol": 47.5}], "agreement": {"margin": 1.0, "all methods": {"on_each_member's_sign": {"agree": 4, "disagree": 0}, "on_each_pair's_order": {"agree": 6, "disagree": 0}}, "PBEsol against r²SCAN": {"on_each_member's_sign": {"agree": 4, "disagree": 0}, "on_each_pair's_order": {"agree": 6, "disagree": 0}, "mean_difference": 0.2, "mean_absolute_difference_as_percent_of_the_mean_size": 3.1, "mean_absolute_difference_in_changes_between_members_as_percent_of_their_mean_size": 30.0}, "HSE06 against r²SCAN": {"on_each_member's_sign": {"agree": 3, "disagree": 0}, "on_each_pair's_order": {"agree": 3, "disagree": 0}, "mean_difference": 0.6, "mean_absolute_difference_as_percent_of_the_mean_size": 1.6, "mean_absolute_difference_in_changes_between_members_as_percent_of_their_mean_size": 10.9}}}]}